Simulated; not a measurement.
{"material": "amorphous Si₇₈C₂₂ at 2.515 g/cm³", "nominal_atomic_percent": {"C": 22.0, "Si": 78.0}, "how_its_cells_were_made": "Learned potentials (NEPs) cooled 6 melts of about 100 atoms (starting temperature 3000 to 3300 K) at 6.6 to 29 K/ps, at the stated density. Of several coolings of each, the amorphous one of lowest energy was annealed by the learned potential PET-MAD. The amorphous ones were 5 from the NEP fitted to PBEsol. VASP, in r²SCAN+rVV10 without spin, then relaxed each glass's atoms at 0 K. Springs hindered gas molecules from forming while it was hot. The density is an input. So fast a quench leaves far more dangling bonds than a real film has, and the composition may really crystallise or unmix.", "remarks": ["Some of these results are doubtful; see the notes after them."], "cell": "Number 5 of 5. One cell's values scatter about the glass's.", "atoms_in_the_cell": {"C": 22, "Si": 78}, "structure": {"method": "A learned potential's quench, last relaxed in r²SCAN+rVV10 by our DFT code.", "cubic_cell_side_angstrom": 11.747, "positions_angstrom": {"C": [[11.12, 10.4, 5.62], [9.74, 0.42, 0.71], [7.4, 7.12, 7.91], [10.82, 10.98, 9.84], [4.8, 11.36, 3.11], [6.96, 10.53, 0.9], [9.44, 1.23, 4.77], [8.88, 11.24, 7.41], [6.66, 2.76, 5.52], [6.53, 1.22, 8.29], [8.03, 9.41, 9.77], [9.68, 9.06, 0.45], [6.85, 11.49, 5.27], [5.98, 9.92, 7.63], [8.9, 10.51, 3.17], [8.51, 8.79, 5.69], [0.64, 9.96, 0.53], [9.46, 6.58, 10.24], [7.24, 1.41, 2.57], [6.41, 8.8, 3.57], [10.42, 8.56, 8.02], [11.67, 11.55, 3.01]], "Si": [[4.21, 3.03, 3.18], [0.34, 5.48, 8.05], [9.62, 8.94, 2.34], [8.1, 3.13, 2.28], [6.7, 7.31, 0.41], [11.27, 7.33, 6.8], [5.0, 11.65, 4.98], [1.64, 1.73, 10.65], [3.07, 6.11, 1.45], [7.01, 11.42, 7.16], [0.73, 11.64, 6.25], [10.26, 11.33, 4.19], [6.47, 4.66, 5.16], [7.67, 9.92, 4.43], [9.43, 1.19, 6.66], [4.83, 3.55, 11.13], [5.34, 8.19, 5.07], [2.53, 6.28, 3.78], [10.63, 5.06, 3.77], [9.97, 2.67, 3.6], [1.17, 3.64, 6.76], [4.93, 4.69, 1.62], [1.99, 10.03, 7.4], [6.15, 9.75, 9.49], [9.44, 6.93, 5.39], [3.01, 11.02, 2.81], [3.59, 3.17, 7.2], [2.82, 7.25, 10.99], [0.77, 9.03, 5.65], [5.36, 1.22, 2.3], [3.31, 0.17, 10.37], [11.34, 1.11, 9.68], [4.44, 6.04, 5.2], [8.85, 7.87, 8.99], [10.88, 5.45, 1.34], [7.46, 7.49, 2.64], [7.5, 2.4, 7.18], [6.92, 8.46, 6.74], [7.94, 9.18, 11.64], [11.56, 1.74, 7.4], [7.63, 0.98, 9.91], [5.85, 6.41, 8.78], [1.06, 2.36, 1.08], [10.28, 4.97, 9.57], [9.54, 1.8, 11.07], [1.97, 8.69, 3.62], [8.22, 11.65, 1.8], [4.72, 1.7, 8.86], [5.07, 7.87, 10.49], [6.9, 5.12, 2.91], [4.07, 5.55, 7.47], [7.94, 5.73, 6.73], [0.22, 9.71, 2.37], [9.34, 3.93, 0.36], [4.69, 1.33, 0.08], [9.02, 10.97, 9.25], [2.38, 5.84, 9.1], [10.69, 10.62, 11.7], [8.07, 5.68, 11.22], [2.43, 10.62, 0.55], [11.01, 1.21, 1.93], [7.56, 1.33, 4.49], [3.63, 8.77, 1.56], [8.38, 4.13, 8.37], [1.07, 4.49, 4.47], [6.21, 11.47, 11.18], [2.51, 3.94, 10.47], [4.8, 2.31, 5.34], [5.64, 9.88, 2.22], [10.49, 7.39, 11.63], [0.03, 9.5, 9.04], [4.36, 9.92, 6.53], [1.94, 2.6, 3.23], [0.77, 8.46, 11.07], [6.6, 4.54, 9.86], [1.28, 4.67, 0.69], [9.75, 9.76, 6.7], [1.4, 0.44, 4.02]]}}, "density": {"method": "It's an input.", "g_per_cm3": 2.51}, "pressure": {"method": "The static pressure at that density, in r²SCAN+rVV10 by our DFT code.", "known_error": "It was within 1.5 GPa of VASP's in 19 films. It depends on the quench, and isn't a prediction of a deposited film's stress.", "gpa": -2.8}, "thermal_conductivity": {"method": "Calculated by the harmonic theory of Allen and Feldman, in r²SCAN+rVV10 without spin, by our plane-wave PAW DFT code. That relaxed the cell's atoms again at its volume, to 0.003 eV/Å, and found its force constants by perturbation theory, at 500 eV and the k-point (¼, ¼, ¼). They were interpolated to 4×4×4 wavevectors. The long-ranged forces of the Born charges are left out in this cell, where the filled and empty levels at that k-point, which may be a defect's, lie within 0.5 eV, and the levels there are smeared by 0.05 eV. A mode's diffusivity sums its couplings to the others by the heat flux, and we gave that sum's delta function a Gaussian's standard deviation of 1.3 meV, which is four spacings of the lower half of the modes. The modes have Bose–Einstein statistics, and the structure is frozen at every temperature. Anharmonicity, the long free paths of sound waves, any electrons' heat and a film's interfaces are left out.", "known_error": "It failed its check, and can read far too low. For 17 films of silicon nitride, silicon and carbon at room temperature, it gave a median 0.7 of the measured value, and 0.4 to 1.0 for eight in ten. It told them apart no better than one constant does. Hydrogenated silicon came out at a third of the measured value, and a bulk diamond-like carbon at under a tenth. Three carbon films read 0.8 to 1.5 at room temperature, and 0.4 to 0.9 at 100 K.", "cautions": ["Some of these results are doubtful; see the notes after them."], "at_300_k_w_per_m_k": 0.752, "along_x_y_and_z_at_300_k_w_per_m_k": [0.712, 0.684, 0.859], "by_temperature_w_per_m_k": {"100 K": 0.387, "150 K": 0.55, "200 K": 0.65, "250 K": 0.712, "300 K": 0.752, "400 K": 0.797, "500 K": 0.82, "600 K": 0.834}, "notes_on_the_results": {"cautions": ["In this cell, halving or doubling the Gaussian changes the value at 100 K by 12%."]}}, "notes_on_the_results": {"remarks": ["1 of the 6 melts ended with crystallites or stacked layers, and is left out."]}, "run_times": ["r²SCAN+rVV10 relaxation, perturbation theory and Allen–Feldman sums in our DFT code (100 atoms): 642 s on 16 vCPUs (AMD EPYC)."]}